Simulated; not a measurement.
{"formula": "Yb3H8", "space_group": "P-31m", "property": "magnetic ground state among collinear orders", "method": {"name": "r²SCAN", "program": "dft", "known_error": "On compounds of Ce, Yb and the actinides in our tests, it told rightly whether a magnet has a net moment or is an antiferromagnet in 29 of 41, and gave moments to 30 of 43 that have no magnetic order. Its competing phases and elements may have used any of our builds. Put on one zero, their energies agreed within 0.13 meV per atom in nine of ten, but about one magnetic run in fifty ended in another state."}, "notes": ["The moments are spins alone, and a site's is that within a sphere whose radius is about 0.4 of its atom's shortest bond.", "A label such as Yb1 counts that element's sites, in the structure's order.", "The values with spin–orbit coupling rest on a further run, with no atom moved and the spins started along c. All the others leave it out.", "The measured crystal that matches it was made under high pressure, and may be only metastable at normal pressure.", "r²SCAN binds trivalent Yb too weakly, by about 0.6 eV for each Yb atom beyond its usual error, and divalent YbCl₂ by 0.4, in our tests against measurement. It also puts Yb's filled 4f levels too high, which narrows the gap of a compound of divalent Yb or closes it.", "r²SCAN can give a metal moments that are too large, or that the real one lacks, and can choose the wrong order."], "caution": "Some of these results are doubtful; see the notes after them.", "structure": {"cell": {"a": 6.291, "c": 9.006}, "sites": [["Yb", "1a", 0, 0, 0], ["Yb", "2c", "1/3", "2/3", 0], ["Yb", "6k", 0.3178, 0, 0.3233], ["H", "2e", 0, 0, 0.3756], ["H", "4h", "1/3", "2/3", 0.2552], ["H", "6k", 0.2521, 0, 0.8169], ["H", "6k", 0.3488, 0, 0.5742], ["H", "6k", 0.3506, 0, 0.0794]], "relaxed_in": "r²SCAN", "starting_structure": "a measured one, of the deuterated compound, from the Crystallography Open Database"}, "values": {"magnetic_order": "ferrimagnetic", "kind_of_order_is_decided_in_this_method": false, "net_moment_μB_per_formula_unit": 0.22, "magnetisation_T": 0.025, "site_moments_μB": {"Yb1": 0.6, "Yb2": [0.55, -0.55], "Yb3": [0.61, -0.61]}, "spin_polarisation_at_fermi_level_percent": -12, "with_spin_orbit": {"sizes_of_spin_moments_μB": {"Yb": 0.49}, "net_spin_moment_μB_per_formula_unit": 0.18}, "without_it_on_the_same_k_points": {"sizes_of_spin_moments_μB": {"Yb": 0.6}, "net_spin_moment_μB_per_formula_unit": 0.22}, "list_of_orders": [{"order": "the ground state's order (spins opposed in 2/3 of the Yb3–Yb3 pairs at 3.46 Å, half of the Yb1–Yb3 pairs at 3.53 Å and half of the Yb2–Yb3 pairs at 3.62 Å)", "energy_meV_per_magnetic_atom": -11.9}, {"order": "spins opposed in 2/3 of the Yb3–Yb3 pairs at 3.46 Å, 2/3 of the Yb1–Yb3 pairs at 3.53 Å and 2/3 of the Yb2–Yb3 pairs at 3.62 Å", "energy_meV_per_magnetic_atom": -11.4}, {"order": "spins opposed in 2/3 of the Yb3–Yb3 pairs at 3.46 Å, 2/3 of the Yb1–Yb3 pairs at 3.53 Å and half of the Yb2–Yb3 pairs at 3.62 Å", "energy_meV_per_magnetic_atom": -11.0}, {"order": "parallel spins", "energy_meV_per_magnetic_atom": 0}]}, "ground_state": {"method": "r²SCAN", "program": "dft", "energy_above_hull_meV_per_atom": 22}, "notes_on_the_results": {"notes": ["By their coarse meshes of k-points, the list's energies can be several meV off.", "The polarisation is averaged over about 0.1 eV, and is negative since it favours the minority spin.", "The magnetic order is undecided, since the lowest states are too close to rank with confidence. One of them has a net moment of 1.1 μB per formula unit, and the values are for another. Spins are opposed in 2/3 of the Yb3–Yb3 pairs at 3.46 Å and in half of the Yb1–Yb3 pairs at 3.53 Å.", "This is the lowest state found from 46 collinear starts. The list's distances and energies, per Yb, are from rougher runs with fewer k-points, on the structure to which parallel spins first relaxed. With the two compared states relaxed and with the full k-points, this state lies 4.8 meV per Yb below parallel spins. The list leaves out further states, from −10.8 up.", "Parallel spins gain 6.7 meV per Yb by a distortion that changes the crystal's symmetry, to which an opposed order led, and the comparison allows for that. Much of that gain may come from another filling of the f orbitals, and not from the atoms' moves.", "In its magnetic order, a distortion shifts atoms by up to 0.01 Å, which is averaged out in the structure that is given.", "The majority spin has a gap of 0.20 eV, with the Fermi level within 0.05 eV of its upper edge."]}}